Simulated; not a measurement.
{"formula": "Ti6ZnAs2", "space_group": "P-62m", "property": "Bader charges", "method": {"name": "r²SCAN, with Bader's analysis of the density", "program": "our DFT code", "known_error": "In our tests on over 100 crystals, our DFT code's and VASP's mean charges of an element differed by 0.01 e in the median, and by about 0.3 e at most, in perchlorates, where our DFT code's match a calculation with all the electrons."}, "notes": ["A Bader charge is not an oxidation state: in a salt it's usually smaller, and in an alloy it also counts how the atoms share the space.", "Our own script averages the atoms' charges, and gives any maximum of the density on a bond between two like atoms of a non-metal or metalloid to those atoms.", "Electrons between the atoms, as in an electride, count as an atom's unless the density has a maximum there."], "values": {"mean_charges_e": {"Ti": 0.99, "Zn": -2.01, "As": -1.96}, "mean_basin_volumes_Å3": {"Ti": 12.5, "Zn": 20.9, "As": 24.1}}, "structure": {"cell": {"a": 6.883, "c": 3.519}, "sites": [["Ti", "3f", 0.411, 0, 0], ["Ti", "3g", 0.7453, 0, 0.5], ["Zn", "1a", 0, 0, 0], ["As", "2d", "1/3", "2/3", 0.5]], "relaxed_in": "r²SCAN", "starting_structure": "a calculated one from the Alexandria database"}, "ground_state": {"method": "r²SCAN", "program": "our DFT code", "energy_above_hull_meV_per_atom": 39, "magnetic_order": "none"}, "run_times": {"this_property": ["Our DFT code, r²SCAN single point with Bader charges (9 atoms, 686 k-points): 45 s on 4 vCPUs (AMD EPYC)."]}}